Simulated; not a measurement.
{"material": "amorphous Sr₀.₇Ta₀.₃O₁.₄₅ on GaN", "family": "amorphous insulators on GaN and silicon carbide", "design": {"channel": "GaN", "host": "Sr", "guest": "Ta", "share": 0.3, "nitrogen": 0}, "what": "one cell of amorphous Sr₀.₇Ta₀.₃O₁.₄₅", "formula": "Sr28Ta12O58", "method": "Quenched from the melt with the learned potential PET-MAD, which also gave the vibrations, and relaxed with its cell in r²SCAN (our DFT code). The gap with vibrations is from one snapshot, so its difference from the gap at rest is noisy. A gap is at Γ. It passes over one filled level for every 20 anions, and up to as many empty ones that are spread over fewer than ten atoms. Our DFT code is version 0.2.0, and VASP is version 6.6.1, in our patched build r10. PET-MAD gives forces in two ways, as the gradient of its energy and by a quicker direct prediction, which needn't agree with it. This cell was quenched with the gradient, and the glasses in the method's own check against measurements with the direct forces. The optical permittivity is from r²SCAN in VASP.", "check_against_measurements": {"summary": "Barriers for holes were compared with 18 photoemission values from three groups, mostly of simple oxides on GaN. A change of insulator within one group's values was 0.63 eV off, against 1.03 eV for predicting no change, but among the metal oxides alone it was hardly better than predicting no change. Barriers for electrons failed the same check (1.6 eV off, no better than no change), and oxynitrides, the interface's own dipole and the other properties are unchecked.", "properties": {"barrier for holes": {"bar": "missed, with an error in a change of 0.63 eV, where 0.5 was allowed and predicting no change gives 1.03", "least_change_taken_as_resolved": "0.65 eV"}}, "failed": {"barrier for electrons": "an error in a change of 1.63 eV, against a bar of 0.50 and 1.60 for predicting no change"}}, "known_limit": "Against 12 measured cases on GaN and SiC, ten of this method's conduction edges were within about 0.8 eV, as often high as low. MgO's was about 3 eV too low, and that of an oxide of Al and Ti 1.5 eV too high. So a change in the barrier for electrons between insulators was no better than predicting none.", "caveats": ["By our own rule, a cell is partly crystallised if its cations' strongest Bragg peak is over half a perfect crystal's. Glassy ones have 0.15 to 0.4 of it, and some lie between.", "The hybrid's gaps of these glasses can miss those of real films by about 2 eV either way. Silica's is 9.9 eV against a measured 8.9 (Afanas'ev and Stesmans, 2000), and MgO's barriers on GaN are 2.3 eV for holes and 0.1 for electrons, against a measured 1.2 and 2.8 (Supardan and colleagues, 2019)."], "quench_ps": 13.8, "partly_crystallised": false, "density_g_cm3": 5.232, "optical_permittivity_zz": 3.14, "gap_ev": {"r2scan": 3.48, "hse06": 4.47, "dielectric_dependent_pbe0": 5.806, "dielectric_dependent_pbe0_with_vibrations": 5.742}, "cations": {"Sr": {"anions_around": 5.786, "median_bond_angstrom": 2.538}, "Ta": {"anions_around": 5.0, "median_bond_angstrom": 1.921}}, "largest_force_left_ev_angstrom": 0.025, "structure_from_learned_potential": {"lattice_angstrom": [[12.152, 0.0, 0.0], [0.0, 12.152, 0.0], [0.0, 0.0, 12.152]], "sites_fractional": [["Sr", 0.6275, 0.0538, 0.9446], ["O", 0.6461, 0.3257, 0.2737], ["O", 0.6621, 0.0838, 0.4052], ["Ta", 0.0723, 0.5134, 0.9158], ["Sr", 0.657, 0.2819, 0.4707], ["Sr", 0.8349, 0.0394, 0.6938], ["Ta", 0.9758, 0.2756, 0.4466], ["Sr", 0.8881, 0.4937, 0.5982], ["O", 0.5299, 0.7144, 0.7875], ["O", 0.3156, 0.3043, 0.6846], ["O", 0.4337, 0.1171, 0.0448], ["Sr", 0.3649, 0.1398, 0.8055], ["O", 0.0112, 0.9626, 0.8024], ["Ta", 0.3369, 0.9122, 0.3422], ["O", 0.5657, 0.2554, 0.8898], ["Sr", 0.5177, 0.0399, 0.548], ["Sr", 0.0618, 0.5697, 0.3188], ["O", 0.8255, 0.931, 0.5046], ["Sr", 0.3806, 0.5972, 0.4212], ["Ta", 0.807, 0.0392, 0.3989], ["O", 0.4055, 0.5996, 0.9217], ["O", 0.5344, 0.3635, 0.698], ["Ta", 0.8389, 0.0413, 0.1246], ["O", 0.9899, 0.7764, 0.3556], ["Ta", 0.5739, 0.8679, 0.7535], ["Sr", 0.3017, 0.6891, 0.765], ["O", 0.6579, 0.1693, 0.6386], ["O", 0.2919, 0.386, 0.4784], ["Sr", 0.5942, 0.3532, 0.0851], ["Sr", 0.8496, 0.3057, 0.9299], ["Sr", 0.1753, 0.46, 0.6247], ["O", 0.9659, 0.7115, 0.1302], ["Ta", 0.5058, 0.7119, 0.9578], ["O", 0.1913, 0.822, 0.9017], ["Sr", 0.539, 0.1303, 0.2473], ["Sr", 0.5875, 0.5562, 0.6609], ["O", 0.1918, 0.2114, 0.1227], ["Sr", 0.3824, 0.4132, 0.8459], ["O", 0.5135, 0.8703, 0.9244], ["O", 0.2892, 0.7819, 0.4083], ["Sr", 0.3087, 0.5688, 0.1057], ["O", 0.2812, 0.2657, 0.9268], ["O", 0.2482, 0.5368, 0.2856], ["O", 0.8386, 0.3657, 0.4429], ["O", 0.7807, 0.7039, 0.2518], ["Ta", 0.6542, 0.2676, 0.7589], ["Sr", 0.1046, 0.1871, 0.9405], ["O", 0.193, 0.8289, 0.6806], ["O", 0.3762, 0.53, 0.6395], ["O", 0.7149, 0.9052, 0.7851], ["O", 0.0249, 0.3708, 0.8849], ["O", 0.8767, 0.1485, 0.4931], ["Sr", 0.6731, 0.5201, 0.3628], ["O", 0.9687, 0.9324, 0.1568], ["Sr", 0.2368, 0.1695, 0.5424], ["Sr", 0.8164, 0.6026, 0.0529], ["O", 0.9322, 0.1459, 0.0569], ["O", 0.017, 0.3673, 0.3223], ["O", 0.8905, 0.1146, 0.28], ["O", 0.3991, 0.3891, 0.0581], ["O", 0.1863, 0.5365, 0.8157], ["O", 0.5546, 0.6725, 0.3553], ["O", 0.5731, 0.846, 0.6012], ["O", 0.4796, 0.9288, 0.286], ["O", 0.7878, 0.9293, 0.2712], ["Sr", 0.1107, 0.7764, 0.5147], ["O", 0.3865, 0.2469, 0.2267], ["Sr", 0.2249, 0.34, 0.3], ["Sr", 0.5945, 0.7831, 0.2072], ["O", 0.7821, 0.4169, 0.0716], ["Sr", 0.3261, 0.9246, 0.0358], ["O", 0.793, 0.9397, 0.0219], ["Sr", 0.9914, 0.825, 0.9627], ["O", 0.6314, 0.6614, 0.0245], ["O", 0.1238, 0.5194, 0.0565], ["O", 0.7374, 0.5963, 0.541], ["Sr", 0.0924, 0.0784, 0.2326], ["O", 0.5293, 0.4488, 0.489], ["O", 0.707, 0.128, 0.1229], ["Ta", 0.34, 0.2405, 0.0756], ["O", 0.9577, 0.6159, 0.9035], ["O", 0.2249, 0.033, 0.9087], ["O", 0.0975, 0.1804, 0.404], ["O", 0.4253, 0.7471, 0.0869], ["Ta", 0.1633, 0.9405, 0.7889], ["O", 0.7591, 0.1646, 0.8323], ["O", 0.5004, 0.0036, 0.7486], ["Sr", 0.8343, 0.3055, 0.2235], ["O", 0.7555, 0.3851, 0.7543], ["O", 0.0618, 0.5886, 0.5243], ["Sr", 0.7016, 0.7689, 0.4689], ["O", 0.3326, 0.0188, 0.4489], ["O", 0.4552, 0.2261, 0.516], ["Ta", 0.9041, 0.8026, 0.2364], ["O", 0.2442, 0.9472, 0.2258], ["O", 0.0312, 0.3286, 0.5758], ["Ta", 0.4165, 0.3667, 0.5716], ["O", 0.2179, 0.0553, 0.6959]]}, "structure_after_r2scan": {"lattice_angstrom": [[11.819, 0.079, 0.276], [0.079, 11.956, 0.271], [0.276, 0.271, 12.485]], "sites_fractional": [["Sr", 0.6182, 0.0564, 0.9627], ["O", 0.6568, 0.3279, 0.2923], ["O", 0.6613, 0.0516, 0.4318], ["Ta", 0.0531, 0.5187, 0.9003], ["Sr", 0.6666, 0.2718, 0.4788], ["Sr", 0.8434, 0.0498, 0.6867], ["Ta", 0.9763, 0.2733, 0.454], ["Sr", 0.8855, 0.4943, 0.6089], ["O", 0.5507, 0.7045, 0.7998], ["O", 0.3107, 0.3, 0.6846], ["O", 0.4138, 0.1045, 0.0292], ["Sr", 0.3705, 0.1391, 0.8171], ["O", 0.0187, 0.9731, 0.7797], ["Ta", 0.3369, 0.915, 0.3412], ["O", 0.5493, 0.2468, 0.8806], ["Sr", 0.4979, 0.0321, 0.5804], ["Sr", 0.0667, 0.5599, 0.3407], ["O", 0.8699, 0.9171, 0.4927], ["Sr", 0.3793, 0.5973, 0.4136], ["Ta", 0.814, 0.0282, 0.4007], ["O", 0.3949, 0.6022, 0.9155], ["O", 0.5317, 0.3566, 0.6908], ["Ta", 0.8352, 0.0492, 0.1321], ["O", 0.0109, 0.7575, 0.3191], ["Ta", 0.6052, 0.8587, 0.7727], ["Sr", 0.3118, 0.693, 0.7466], ["O", 0.6569, 0.1597, 0.6471], ["O", 0.2912, 0.393, 0.4803], ["Sr", 0.5723, 0.401, 0.1331], ["Sr", 0.827, 0.3171, 0.9298], ["Sr", 0.1717, 0.4589, 0.6337], ["O", 0.9587, 0.7478, 0.0854], ["Ta", 0.5037, 0.6975, 0.9654], ["O", 0.2431, 0.8294, 0.8727], ["Sr", 0.5396, 0.1302, 0.2827], ["Sr", 0.5914, 0.5534, 0.66], ["O", 0.1952, 0.2189, 0.1309], ["Sr", 0.3831, 0.4161, 0.8415], ["O", 0.5648, 0.849, 0.9405], ["O", 0.2854, 0.7867, 0.418], ["Sr", 0.2756, 0.5711, 0.087], ["O", 0.2761, 0.2704, 0.9282], ["O", 0.2562, 0.5315, 0.2737], ["O", 0.845, 0.3784, 0.454], ["O", 0.7914, 0.6963, 0.2356], ["Ta", 0.6507, 0.2607, 0.7589], ["Sr", 0.0947, 0.1975, 0.9505], ["O", 0.1701, 0.8224, 0.673], ["O", 0.3768, 0.5283, 0.6367], ["O", 0.7584, 0.8841, 0.7839], ["O", 0.0103, 0.3759, 0.8649], ["O", 0.8646, 0.1501, 0.4911], ["Sr", 0.6927, 0.5266, 0.3739], ["O", 0.9737, 0.9535, 0.1657], ["Sr", 0.2355, 0.1684, 0.5508], ["Sr", 0.8165, 0.6053, 0.0555], ["O", 0.9139, 0.1699, 0.0628], ["O", 0.0283, 0.3571, 0.3258], ["O", 0.8831, 0.1195, 0.2824], ["O", 0.3915, 0.3972, 0.0448], ["O", 0.1818, 0.5463, 0.8126], ["O", 0.5599, 0.6768, 0.3568], ["O", 0.5866, 0.8478, 0.6236], ["O", 0.4834, 0.9218, 0.2806], ["O", 0.7902, 0.9217, 0.2786], ["Sr", 0.0781, 0.787, 0.5117], ["O", 0.411, 0.2558, 0.2061], ["Sr", 0.2458, 0.335, 0.3042], ["Sr", 0.5945, 0.779, 0.1982], ["O", 0.7725, 0.4188, 0.0781], ["Sr", 0.301, 0.9258, 0.0338], ["O", 0.7967, 0.9485, 0.0303], ["Sr", 0.9196, 0.84, 0.905], ["O", 0.6085, 0.6187, 0.047], ["O", 0.0844, 0.5154, 0.0422], ["O", 0.742, 0.6088, 0.5399], ["Sr", 0.0937, 0.0853, 0.2463], ["O", 0.5375, 0.449, 0.4905], ["O", 0.6892, 0.1153, 0.1429], ["Ta", 0.342, 0.2424, 0.0677], ["O", 0.933, 0.6196, 0.8797], ["O", 0.2021, 0.0413, 0.8965], ["O", 0.0947, 0.1643, 0.4194], ["O", 0.4083, 0.746, 0.0797], ["Ta", 0.1783, 0.9382, 0.7757], ["O", 0.7607, 0.1635, 0.8337], ["O", 0.5261, 0.9951, 0.7801], ["Sr", 0.846, 0.3141, 0.2212], ["O", 0.7461, 0.3884, 0.7499], ["O", 0.057, 0.5896, 0.5296], ["Sr", 0.6911, 0.7836, 0.4657], ["O", 0.3385, 0.0331, 0.4314], ["O", 0.4569, 0.2248, 0.5137], ["Ta", 0.9134, 0.8043, 0.2161], ["O", 0.2427, 0.9488, 0.2294], ["O", 0.0356, 0.3184, 0.5782], ["Ta", 0.4178, 0.3668, 0.5711], ["O", 0.2804, 0.0275, 0.6857]]}, "run_times": ["r²SCAN and HSE06 on the channel's crystal in our DFT code (4 atoms): 11 s on 16 vCPUs (Intel Xeon).", "melt and quench of the insulator on the channel with PET-MAD, 10 runs (275 atoms): 789 to 1,311 s each on 16 vCPUs (AMD EPYC, Intel Xeon).", "r²SCAN relaxation of the stack in our DFT code, 10 runs (365 atoms): 543 to 1,042 s each on 16 vCPUs (AMD EPYC, Intel Xeon).", "melt, quench and vibrations of the glass with PET-MAD, on its energy's gradient, 6 runs (98 atoms): 3,534 to 4,335 s each on 4 vCPUs (AMD EPYC).", "r²SCAN relaxation of the glass in our DFT code, 6 runs (98 atoms): 167 to 680 s each on 16 vCPUs (AMD EPYC, Intel Xeon).", "levels of the glass in our DFT code, once with HSE06 and twice with dielectric-dependent PBE0, 6 runs (98 atoms): 244 to 794 s each on 16 vCPUs (AMD EPYC, Intel Xeon)."]}